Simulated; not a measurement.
{"formula": "Sc2PdZn3", "space_group": "Fmmm", "property": "plasma frequency and Fermi velocity", "method": {"name": "r²SCAN", "program": "The DFT code and BoltzTraP2 26.3.1", "known_error": "In our tests on 28 metals, its plasma frequencies missed the measured ones by 13% in the median and were mostly too high, most of all in the magnets Fe and FeSn, at 1.7 and 2.6 times the measured."}, "notes": ["BoltzTraP2 interpolated the bands from 1240 irreducible k-points. The sums over the Fermi surface are at 300 K, without spin–orbit coupling. The plasma frequency is Drude's, unscreened. All electrons are taken to have one mean free path λ, which isn't calculated. Correlations that make electrons heavier are left out."], "structure": {"cell": {"a": 6.14, "b": 8.766, "c": 15.125}, "sites": [["Sc", "8f", 0.25, 0.25, 0.25], ["Sc", "8g", 0.2462, 0, 0], ["Pd", "8i", 0, 0, 0.1662], ["Zn", "8i", 0, 0, 0.3354], ["Zn", "16m", 0, 0.2465, 0.4177]], "relaxed_in": "r²SCAN", "starting_structure": "a calculated one from the Alexandria database"}, "values": {"plasma_frequency_eV": 4.19, "rms_fermi_velocity_1e5_m_per_s": 4.8, "resistivity_times_mean_free_path_1e-16_ohm_m2": 14.5, "lowest_plasma_frequency_eV": 3.37, "highest_plasma_frequency_eV": 5.17, "resistivity_times_mean_free_path_along_best_axis_1e-16_ohm_m2": 9.76, "resistivity_times_mean_free_path_along_worst_axis_1e-16_ohm_m2": 21.6}, "ground_state": {"method": "r²SCAN", "program": "dft", "energy_above_hull_meV_per_atom": 41, "magnetic_order": "none"}, "notes_on_the_results": {"notes": ["The plasma frequency is 5.17 eV along a, 3.81 along b and 3.37 along c, with a root mean square of 4.19. On their own k-mesh, these sums have 0.49 states per eV and atom at the Fermi level.", "The resistivity times λ is 9.76 × 10⁻¹⁶ Ω m² along a, 17.0 along b and 21.6 along c, with a harmonic mean of 14.5."]}, "run_times": {"this_property": ["r²SCAN single point with band energies, 7 runs (12 atoms, 240 k-points): from 8 s (bands at 70 k-points) to 42 s (bands at 1,240 k-points) on 16 vCPUs (AMD EPYC), summing to 2.8 min.", "BoltzTraP2, band interpolation and Boltzmann transport, 4 runs (12 atoms, 9 bands): from 5 s (70 irreducible k-points) to 14 s (1,240 irreducible k-points) on 4 vCPUs (AMD EPYC), summing to 31 s.", "Together these used 47 vCPU-minutes."]}}